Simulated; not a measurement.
{"formula": "Ca5Zn2Bi", "space_group": "I4/mcm", "property": "relaxed structure and formation energy", "method": {"name": "r²SCAN", "program": "dft", "known_error": "On alloys and other crystals with few anions or none in our tests, it missed measured formation enthalpies by 0.05 eV per atom and volumes by 1.5% on average. Its competing phases and elements may have used any of our builds. Put on one zero, their energies agreed within 0.13 meV per atom in nine of ten, but about one magnetic run in fifty ended in another state."}, "notes": ["A learned potential took the relaxation's first steps, and DFT finished it. No distortion of lower symmetry was looked for, except any that an order of spins or orbitals brings, so the crystal may be unstable against one.", "The values with spin–orbit coupling rest on a further run, with no atom moved and the spins started along c. All the others leave it out.", "The hull is built from a list of measured and predicted phases of these elements, in the same method. Most of those were relaxed by a learned potential and then loosely by DFT, which in a few left the potential's cell as it was.", "Without spin–orbit coupling, which lowers free atoms of Tl, Pb, Bi and Po, the cohesive energy is too high.", "The states at the Fermi level are averaged over about 0.1 eV.", "A label such as Ca1 counts that element's sites, in the structure's order.", "The formation energy is relative to fcc Ca, hcp Zn and rhombohedral Bi.", "Our list of phases has no other structure of this formula, so none was compared."], "caution": "Some of these results are doubtful; see the notes after them.", "structure": {"cell": {"a": 8.007, "c": 15.05}, "sites": [["Ca", "4c", 0, 0, 0], ["Ca", "16l", 0.1711, 0.6711, 0.1409], ["Zn", "8h", 0.3868, 0.8868, 0], ["Bi", "4a", 0, 0, 0.25]], "relaxed_in": "r²SCAN", "before_relaxation": {"source": "a calculated one from the Alexandria database", "space_group": "I4/mcm", "cell": {"a": 8.12, "c": 14.853}, "sites": [["Ca", "4c", 0, 0, 0], ["Ca", "16l", 0.1698, 0.6698, 0.141], ["Zn", "8h", 0.3838, 0.8838, 0], ["Bi", "4a", 0, 0, 0.25]]}}, "values": {"formation_energy_eV_per_atom": -0.459, "energy_above_hull_meV_per_atom": 17, "cohesive_energy_eV_per_atom": 2.41, "band_gap_eV": 0.0, "states_at_fermi_level_per_eV_per_atom": 0.69, "unenhanced_sommerfeld_coefficient_mJ_per_K2_per_mol_of_atoms": 1.62, "density_g_per_cm3": 3.72, "volume_Å3_per_atom": 30.15, "magnetic_order": "ferromagnetic", "kind_of_order_is_decided_in_this_method": false, "net_moment_μB_per_formula_unit": 1.37, "formation_energy_with_spin_orbit_eV_per_atom": -0.45, "band_gap_with_spin_orbit_eV": 0.0, "states_at_fermi_level_with_spin_orbit_per_eV_per_atom": 0.67, "dimensions_of_bonding": 3, "is_polar": false, "nearest_neighbours_Å": {"Zn–Zn": 2.56, "Ca–Zn": 3.15, "Ca–Bi": 3.39}, "neighbours": {"Ca1": "4 Zn at 3.23 Å, 8 Ca at 3.65 Å and 2 Bi at 3.76 Å", "Ca2": "3 Zn (2 at 3.15 and 1 at 3.23 Å), 2 Bi at 3.39 Å and 4 Ca (2 at 3.65, 1 at 3.74 and 1 at 3.88 Å)", "Zn": "1 Zn at 2.56 Å and 8 Ca (4 at 3.15 and 4 at 3.23 Å)", "Bi": "10 Ca (8 at 3.39 and 2 at 3.76 Å)"}, "lowest_mixture_of_other_formulas": [{"formula": "Ca5Zn3", "space_group": "I4/mcm", "share_of_atoms": 0.5, "formation_energy_eV_per_atom": -0.191, "structure_is_from": "the Materials Project"}, {"formula": "Ca2Bi", "space_group": "I4/mmm", "share_of_atoms": 0.375, "formation_energy_eV_per_atom": -0.932, "structure_is_from": "the Materials Project"}, {"formula": "CaZn", "space_group": "Pnma", "share_of_atoms": 0.125, "formation_energy_eV_per_atom": -0.252, "structure_is_by_analogy": true}], "energy_above_that_mixture_meV_per_atom": 17}, "notes_on_the_results": {"notes": ["The relaxed crystal is itself among the listed phases, one from Alexandria.", "The magnetic order is undecided, since the lowest states are too close to rank with confidence. DFT often gives a metal weak moments that the real one lacks, so this one's may not be real."]}, "run_times": {"relaxation_and_ground_state": ["The learned potential PET-MAD, first guess at the structure, which DFT may not use (16 atoms): 8 s on 4 vCPUs (AMD EPYC).", "r²SCAN single point, 8 runs (16 atoms): from 13 s (75 k-points, light settings) to 72 s (75 k-points, spin-polarised, light settings) on 4 vCPUs (AMD EPYC), summing to 4.5 min.", "r²SCAN single point, 4 runs (16 atoms, spin-polarised): from 23 s to 43 s (both of those: 75 k-points, light settings) on 16 vCPUs (AMD EPYC), summing to 2.1 min.", "r²SCAN relaxation, 3 runs (16 atoms): from 14 s (75 k-points, 5 steps) to 17 s (200 k-points, 5 steps) on 16 vCPUs (AMD EPYC), summing to 47 s.", "r²SCAN single point with band energies (16 atoms, 200 k-points, bands at 61 k-points, spin-polarised): 39 s on 16 vCPUs (AMD EPYC).", "r²SCAN single point with density of states (16 atoms, 75 k-points, 600-point k-mesh for the density of states, spin-polarised): 42 s on 16 vCPUs (AMD EPYC).", "r²SCAN+SOC single point with density of states (16 atoms, 75 k-points, 600-point k-mesh for the density of states): 98 s on 16 vCPUs (AMD EPYC).", "Together these used 1.9 vCPU-hours."]}}